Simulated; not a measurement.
{"formula": "Y4CBiSb", "space_group": "Cmcm", "property": "magnetic ground state among collinear orders", "method": {"name": "r²SCAN+rVV10", "program": "dft", "known_error": "On metals with no moment on V to Ni or in an f shell in our tests, it told rightly whether a magnet has a net moment or is an antiferromagnet in 4 of 7, gave moments to 7 of 18 that have no magnetic order, and made weak magnets' moments several times too large. Its competing phases and elements may have used any of our builds. Put on one zero, their energies agreed within 0.13 meV per atom in nine of ten, but about one magnetic run in fifty ended in another state."}, "notes": ["The moments are spins alone, and a site's is that within a sphere whose radius is about 0.4 of its atom's shortest bond.", "A label such as Y1 counts that element's sites, in the structure's order.", "The values with spin–orbit coupling rest on a further run, with no atom moved and the spins started along c. All the others leave it out.", "The polarisation is averaged over about 0.1 eV.", "This is the lowest state found from eight collinear starts.", "r²SCAN+rVV10 can give a metal moments that are too large, or that the real one lacks, and can choose the wrong order."], "caution": "Some of these results are doubtful; see the notes after them.", "values": {"magnetic_order": "ferromagnetic", "kind_of_order_is_decided_in_this_method": false, "net_moment_μB_per_formula_unit": 1.06, "magnetisation_T": 0.069, "site_moments_μB": {"Y1": 0.1, "Y2": 0.1, "Y3": 0.07, "C": -0.05}, "spin_polarisation_at_fermi_level_percent": 34, "with_spin_orbit": {"net_spin_moment_μB_per_formula_unit": 1.0}, "without_it_on_the_same_k_points": {"net_spin_moment_μB_per_formula_unit": 0.98}}, "structure": {"cell": {"a": 6.759, "b": 15.849, "c": 6.76}, "sites": [["Y", "4c", 0, 0.0906, 0.25], ["Y", "4c", 0, 0.4065, 0.25], ["Y", "8d", 0.25, 0.25, 0], ["C", "4c", 0, 0.2493, 0.25], ["Bi", "4c", 0, 0.6056, 0.25], ["Sb", "4c", 0, 0.8913, 0.25]], "relaxed_in": "r²SCAN+rVV10", "starting_structure": "a calculated one from the Alexandria database"}, "ground_state": {"method": "r²SCAN+rVV10", "program": "dft", "energy_above_hull_meV_per_atom": 27}, "notes_on_the_results": {"notes": ["Its moments are too faint for the states to be ranked, so the kind of order isn't decided."]}}